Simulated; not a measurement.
{"formula": "TlFeS2", "space_group": "C2/m", "property": "infrared spectrum", "method": {"name": "r²SCAN, from the harmonic vibrations at Γ and the Born charges, with those charges from Berry phases, and with the electronic permittivity in HSE06", "program": "dft", "known_error": "In our tests of r²SCAN on 200 measured infrared and Raman lines of 41 crystals, half of the frequencies were within 1.6% and nine in ten within 7%, soft ones worst, but no intensity was compared with a measurement; none of those tests was on a magnet."}, "notes": ["In our tests HSE06's electronic permittivity was 5% below the measured one in MnO, and 7 to 25% below PBEsol+U's in four oxides.", "By symmetry, the optical modes are 7Ag + 5Bg, seen in Raman spectra alone; and 3Au + 6Bu, seen in infrared spectra alone.", "Only a few kinds of bond are examined in naming a mode's motion, so it may also stretch others.", "The lines are at their harmonic, transverse frequencies. Stability away from Γ wasn't calculated. Intensities are areas, averaged over directions and for a mole of the formula as it's written. A relative one has the largest as 100, and is null where symmetry forbids the line. Brackets give the direction of the field that is absorbed. Only the main shares of the kinetic energy are given.", "The values leave out spin–orbit coupling.", "The remaining notes are on the crystal's structure and ground state.", "r²SCAN can choose the wrong magnetic order, or give one to a crystal that really has none."], "caution": "The crystal's structure or ground state is in some doubt; see the notes after the results.", "structure": {"cell": {"a": 11.929, "b": 5.364, "c": 6.953, "beta": 118.03}, "sites": [["Tl", "4i", 0.1777, 0, 0.6458], ["Fe", "4g", 0, 0.2498, 0], ["S", "4i", 0.166, 0, 0.0832], ["S", "4i", 0.4619, 0, 0.7215]], "relaxed_in": "r²SCAN", "starting_structure": "a measured one from the Crystallography Open Database"}, "values": {"infrared_active_lines": 9, "strongest_line_cm-1": 309, "its_intensity_km_per_mol": 321, "total_intensity_km_per_mol": 814, "highest_polar_longitudinal_frequency_cm-1": 397, "lines": [{"frequency_cm-1": 25, "symmetry": "Bg", "relative_intensity": null, "raman_active": true, "kinetic_energy": "Tl 100%"}, {"frequency_cm-1": 32, "symmetry": "Au (∥ b)", "relative_intensity": 13, "raman_active": false, "kinetic_energy": "Tl 37%, S 33%, Fe 30%"}, {"frequency_cm-1": 36, "symmetry": "Ag", "relative_intensity": null, "raman_active": true, "kinetic_energy": "Tl 98%"}, {"frequency_cm-1": 44, "symmetry": "Bu (⊥ b)", "relative_intensity": 20, "raman_active": false, "kinetic_energy": "Tl 37%, S 32%, Fe 31%"}, {"frequency_cm-1": 48, "symmetry": "Ag", "relative_intensity": null, "raman_active": true, "kinetic_energy": "Tl 95%"}, {"frequency_cm-1": 66, "symmetry": "Bu (⊥ b)", "relative_intensity": 21, "raman_active": false, "kinetic_energy": "Tl 37%, S 33%, Fe 30%"}, {"frequency_cm-1": 93, "symmetry": "Ag", "relative_intensity": null, "raman_active": true, "kinetic_energy": "S 93%"}, {"frequency_cm-1": 117, "symmetry": "Bg", "relative_intensity": null, "raman_active": true, "kinetic_energy": "Fe 59%, S 41%"}, {"frequency_cm-1": 128, "symmetry": "Bg", "relative_intensity": null, "raman_active": true, "kinetic_energy": "Fe 61%, S 39%"}, {"frequency_cm-1": 153, "symmetry": "Bu (⊥ b)", "relative_intensity": 1, "raman_active": false, "kinetic_energy": "S 88%"}, {"frequency_cm-1": 161, "symmetry": "Bu (⊥ b)", "relative_intensity": 3, "raman_active": false, "kinetic_energy": "S 92%"}, {"frequency_cm-1": 165, "symmetry": "Ag", "relative_intensity": null, "raman_active": true, "kinetic_energy": "S 100%"}, {"frequency_cm-1": 240, "symmetry": "Ag", "relative_intensity": null, "raman_active": true, "kinetic_energy": "Fe 52%, S 48%"}, {"frequency_cm-1": 273, "symmetry": "Au (∥ b)", "relative_intensity": 0, "raman_active": false, "kinetic_energy": "S 100%"}, {"frequency_cm-1": 295, "symmetry": "Bg", "relative_intensity": null, "raman_active": true, "kinetic_energy": "S 60%, Fe 40%", "motion": "stretches Fe–S"}, {"frequency_cm-1": 301, "symmetry": "Bg", "relative_intensity": null, "raman_active": true, "kinetic_energy": "S 59%, Fe 41%", "motion": "stretches Fe–S"}, {"frequency_cm-1": 309, "symmetry": "Au (∥ b)", "relative_intensity": 100, "raman_active": false, "kinetic_energy": "Fe 53%, S 47%", "motion": "stretches Fe–S"}, {"frequency_cm-1": 358, "symmetry": "Ag", "relative_intensity": null, "raman_active": true, "kinetic_energy": "S 99%", "motion": "stretches Fe–S"}, {"frequency_cm-1": 371, "symmetry": "Bu (⊥ b)", "relative_intensity": 53, "raman_active": false, "kinetic_energy": "S 57%, Fe 43%", "motion": "stretches Fe–S"}, {"frequency_cm-1": 381, "symmetry": "Bu (⊥ b)", "relative_intensity": 42, "raman_active": false, "kinetic_energy": "S 58%, Fe 42%", "motion": "stretches Fe–S"}, {"frequency_cm-1": 387, "symmetry": "Ag", "relative_intensity": null, "raman_active": true, "kinetic_energy": "S 53%, Fe 47%", "motion": "stretches Fe–S"}]}, "ground_state": {"method": "r²SCAN", "program": "dft", "energy_above_hull_meV_per_atom": 0, "magnetic_order": "antiferromagnetic"}, "notes_on_the_results": {"notes": ["The Born charges, as means over directions and each element's atoms, are 2.10 for Tl, 1.42 for Fe and −1.76 for S. A line's dipole needn't follow from the mean Born charges, since their principal values run from 0.78 to 2.27 for Fe and from −2.31 to −0.91 for S.", "The remaining notes are on the crystal's structure and ground state.", "Without a U, the gap in r²SCAN of a compound with moments on an open d shell can be several times too narrow."]}, "run_times": {"this_property": ["r²SCAN finite-difference Γ-point phonons with their ground state, 2 runs (16 atoms, spin-polarised): 4.0 min (64 k-points) and 12 min (240 k-points) on 16 vCPUs (Intel Xeon).", "r²SCAN single point with Berry-phase polarisation, 16 runs (16 atoms, 7×7×7 k-mesh, spin-polarised): 18 s to 3.7 min each on 16 vCPUs, summing to 34 min.", "HSE06 single point (16 atoms, 25 k-points, spin-polarised): 45 s on 16 vCPUs (Intel Xeon).", "HSE06 DFPT permittivity and Born charges with their ground state (16 atoms, 25 k-points, further k-points of its own for the field's response, spin-polarised): 10 min on 32 vCPUs (Intel Xeon).", "Together these used 19 vCPU-hours."]}}